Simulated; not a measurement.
{"formula": "CdZn7Se8", "space_group": "F-43m", "property": "point defect", "of": {"defect": "Se on Cd's site"}, "method": {"name": "r²SCAN supercell at one k-point, searched from several starting structures in PBEsol, corrected for its size, and set against HSE06's band edges", "program": "VASP 6.6.1, with our DFT code for the band edges and the permittivity, and pydefect 0.10.1 for the correction", "known_error": "This sort of defect wasn't checked systematically, but donors' levels deeper than 0.1 eV were 0.4 eV from measured ones on average, and anion vacancies' 0.6 eV; formation energies were 0.5 eV off for Schottky and Frenkel pairs, nearly all in halides, and a like calculation of neutral oxygen vacancies was 0.8 eV off."}, "notes": ["The remaining notes are on the crystal's structure and ground state.", "The gap in r²SCAN is typically 20 to 30% too narrow, by our tests."], "caution": "Some of these results are doubtful; see the notes after them.", "structure": {"cell": {"a": 11.452}, "sites": [["Cd", "4a", 0, 0, 0], ["Zn", "4b", 0.5, 0.5, 0.5], ["Zn", "24g", 0.0007, 0.25, 0.25], ["Se", "16e", 0.3749, 0.3749, 0.3749], ["Se", "16e", 0.8692, 0.8692, 0.8692]], "relaxed_in": "r²SCAN", "starting_structure": "an ordered model of a disordered alloy, made by putting other elements into a structure from the Materials Project or the Crystallography Open Database and relaxing it with the learned potential PET-OMat"}, "values": {"host_band_gap_eV": 2.21, "stable_charges": [2, 1, 0, -2], "further_charges_may_be_stable": true, "transition_levels": [{"charges": "+2/+1", "above_valence_band_eV": 0.34, "below_conduction_band_eV": 1.88}, {"charges": "+1/0", "above_valence_band_eV": 0.76, "below_conduction_band_eV": 1.46}, {"charges": "0/-2", "above_valence_band_eV": 1.84, "below_conduction_band_eV": 0.37}], "formation_energy_with_fermi_level_at_valence_band_top_eV": {"+2": 0.51, "+1": 0.84, "0": 1.6, "-1": 3.46, "-2": 5.29}, "formation_energy_with_fermi_level_in_mid_gap_eV": 1.6, "growth_for_these_energies": {"favours_the_defect": "most", "chemical_potentials_from_elements_at_0_K_eV": {"Se": 0.0, "Cd": -1.53}, "in_equilibrium_with": ["the phases into which the crystal would decompose, in its place", "elemental Se", "solid ZnSe from the Materials Project"]}, "opposite_growth": {"chemical_potentials_from_elements_at_0_K_eV": {"Se": -1.53, "Cd": 0.0}, "in_equilibrium_with": ["the phases into which the crystal would decompose, in its place", "elemental Cd", "solid ZnSe from the Materials Project"], "adds_to_formation_energy_eV": 3.06}, "unpaired_electrons": {"+2": 0, "+1": 1, "0": 0, "-2": 0}, "capture_of_a_carrier": {"charge_before": 1, "captures": "electron", "zero_phonon_line_eV": 1.46, "relaxation_energy_eV": 0.42, "mean_phonon_energy_meV": 22, "huang_rhys_factor": 18.9, "classical_barrier_to_nonradiative_capture_eV": 0.65, "emission_peak_if_radiative_eV": 1.04, "emission_width_at_300_K_eV": 0.36}}, "ground_state": {"method": "r²SCAN", "program": "our DFT code", "energy_above_hull_meV_per_atom": 12, "magnetic_order": "none"}, "notes_on_the_results": {"notes": ["Charges from +4 to −2 were calculated, in a supercell of 64 atoms whose images lie 11.5 Å apart. There, at one mean-value k-point, away from Γ, VASP relaxed 27 defect structures with PBEsol, and then, with r²SCAN, the best at each charge that the defect held. A relaxation stops, often at its first step in the second functional, once it is predicted to gain under 4 meV more in the first or 8 meV in the second, and that gain is counted. One that runs out of steps may have up to 50 meV left. The size correction (after Kumagai and Oba) uses a static permittivity of 9.6.", "Aligned by the mean electrostatic potential, HSE06's valence-band top lies 0.32 eV below r²SCAN's, and its conduction-band bottom 0.22 eV above r²SCAN's, whose gap is 1.67 eV with the supercell's settings. Unless it is said below, a deep level stays put while those edges move, so its depth changes by that edge's shift.", "The level (0/−2) takes more than one electron at once, but there the charge −1 lies 0.02 eV higher, so near that a negative U isn't shown.", "At a charge of +2, it has 4 Se at 2.51 to 2.62 Å, where Cd had 4 Se at 2.60 Å. At a charge of +1, with one unpaired electron and 81% of the atoms' spin on two Se, it has 4 Se at 2.56 to 3.03 Å, where Cd had 4 Se at 2.60 Å, and lies 0.6 Å off the site. At a charge of 0, it has 3 Se at 2.56 Å, where Cd had 4 Se at 2.60 Å, and lies 0.9 Å off the site. At a charge of −2, it has 2 Se at 2.45 to 2.82 Å and 2 Zn at 2.53 Å, where Cd had 4 Se at 2.60 Å, and lies 1.6 Å off the site, and one Se atom has moved 1.1 Å away from the defect's site.", "These energies put the crystal 12 meV per atom above its competing phases of other formulas, which is within the functional's error, so it is taken as level with them, which narrows the chemical potentials' range or fixes them.", "At a charge of +1 the defect can capture an electron from the conduction-band bottom, which frees 1.46 eV. The atoms then move, by 3.8 amu^½ Å in mass-weighted distance, and give 0.42 eV to phonons, so the emission peaks at 1.04 eV. Of that relaxation, 0.08 eV is the correction for the cell's size, mostly for the ions' polarisation beyond it. The motion and its forces are only those within the cell. By the forces that set off that motion, the phonons' mean energy is 22 meV, and so the Huang–Rhys factor is 19. That makes the band 0.23 eV wide at half its height in the cold, and 0.36 eV at 300 K. The two states' parabolas cross 0.65 eV up, which is the classical barrier to capture without light. Any error in HSE06's gap passes into these energies. Stiff modes rule the phonons' mean energy, so the Huang–Rhys factor is a lower bound. In our tests in GaN, this method's emission peaks were 0.15 to 0.9 eV too low.", "Places off the site weren't searched at a charge of +4, and so small an ion may lie lower at one. Only the nearest neighbours are listed, so longer bonds may be left out."]}, "run_times": {"this_property": ["Our DFT code, r²SCAN single point (16 atoms, 3×3×3 k-mesh): 6 s on 4 vCPUs (AMD EPYC).", "Our DFT code, HSE06 single point (16 atoms, 3×3×3 k-mesh): 28 s on 16 vCPUs (AMD EPYC).", "Our DFT code, r²SCAN single point with band energies (16 atoms, 4×4×4 k-mesh, bands at 4 k-points): 8 s on 4 vCPUs (AMD EPYC).", "Our DFT code, r²SCAN DFPT Γ-point phonons, permittivity and Born charges with their ground state (16 atoms, 4×4×4 k-mesh, 4×4×4 k-mesh for the density and further k-points of its own for the field's response): 78 s on 16 vCPUs (AMD EPYC).", "pydefect, finite-size charge corrections, 26 runs: 2 to 4 s each on 4 vCPUs, summing to 66 s.", "Its runs, timed or not, include those on the perfect crystal, and any on an element, but not those behind its hull of competing phases."]}}